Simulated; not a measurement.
{"formula": "Bi6O8S", "space_group": "R-3", "property": "surface energy and band edges", "of": {"face": "(1 0 -1 4)", "termination": "Bi (out of BiO), with O at 0.65 Å, O (out of BiO) at 0.87 Å and Bi at 1.25 Å beneath it as cut"}, "method": {"name": "r²SCAN on a slab", "program": "dft"}, "notes": ["The cut isn't flat, but goes round some atoms.", "The cut breaks 5.5 Bi–O (2.47 Å) and 5.5 Bi–S (3.04 Å) bonds per nm², for the two new faces together.", "The slab is bare and stoichiometric. A learned potential (PET-OMat) chose its cut and starting positions, from which r²SCAN relaxed it, with its middle held.", "The values leave out spin–orbit coupling.", "The remaining notes are on the crystal's structure and ground state.", "With spin–orbit coupling a gap in r²SCAN is usually too narrow, so it needn't be nearer the real one than the gap without."], "caution": "Some of these results are doubtful; see the notes after them.", "values": {"surface_energy_J_per_m2": null, "ionisation_energy_eV": null, "electron_affinity_eV": null}, "structure": {"cell": {"a": 6.885, "c": 20.487}, "sites": [["Bi", "18f", 0.0004, 0.3203, 0.428], ["O", "6c", 0, 0, 0.404], ["O", "18f", 0.0529, 0.6417, 0.8002], ["S", "3a", 0, 0, 0]], "relaxed_in": "r²SCAN", "starting_structure": "a calculated one from the Alexandria database", "slab": {"atoms": 75, "thickness_A": 19.4, "surface_cell": {"a": 6.89, "b": 10.48, "gamma": 90.0}}}, "ground_state": {"method": "r²SCAN", "program": "dft", "energy_above_hull_meV_per_atom": 26, "magnetic_order": "none"}, "notes_on_the_results": {"notes": ["More than 3.5 Å below the face, neighbouring atoms move 0.5 Å against each other as the slab relaxes, so it may no longer be a piece of this crystal. So its figures are unreliable, and none is given as a value.", "The remaining notes are on the crystal's structure and ground state.", "The crystal's relaxation moved far from the starting structure.", "Without spin–orbit coupling, a wide gap in r²SCAN of an oxide of Bi is typically within about 10% of the measured edge of absorption."], "on_the_method": {"known_error": "None applies, since it gives no value."}}, "run_times": {"this_property": ["The learned potential PET-OMat, first guess at the structure, which DFT may not use (15 atoms): 11 s on 4 vCPUs (AMD EPYC).", "The learned potential PET-OMat, screening and relaxations of candidate slabs, 3 runs (at most 128 atoms): from 46 s (1 face) to 5.3 min (14 faces) on 16 vCPUs (Intel Xeon), summing to 7.7 min.", "r²SCAN relaxation in a fixed cell, 5 runs (cell with vacuum): from 38 s (30 atoms, 9 k-points, 9 steps) to 2.5 min (75 atoms, 6 k-points, 9 steps) on 16 vCPUs (Intel Xeon), summing to 6.3 min.", "r²SCAN single point, 6 runs: from 18 s (30 atoms, 9 k-points, cell with vacuum) to 46 s (75 atoms, 6 k-points, cell with vacuum) on 16 vCPUs (Intel Xeon), summing to 2.7 min.", "r²SCAN single point, 3 runs: from 15 s (15 atoms, 42 k-points) to 32 s (30 atoms, 4 k-points, cell with vacuum) on 4 vCPUs (Intel Xeon), summing to 63 s.", "r²SCAN single point with band energies, 2 runs (cell with vacuum): 71 s (45 atoms, 9 k-points, bands at 20 k-points) and 2.4 min (75 atoms, 6 k-points, bands at 17 k-points) on 16 vCPUs (Intel Xeon).", "r²SCAN single point with band energies, 2 runs (15 atoms, bands at 1 k-point): 9 s (25 k-points) and 11 s (50 k-points) on 4 vCPUs (Intel Xeon).", "HSE06 single point with band energies (15 atoms, 50 k-points, bands at 2 k-points): 22 s on 16 vCPUs (AMD EPYC).", "HSE06 single point (30 atoms, 4 k-points, cell with vacuum): 37 s on 16 vCPUs (Intel Xeon).", "Together these used 5.8 vCPU-hours.", "These runs were for 3 cuts of its faces together."]}}